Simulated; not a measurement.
{"formula": "ScMgAg", "space_group": "P-62m", "property": "plasma frequency and Fermi velocity", "method": {"name": "r²SCAN", "program": "The DFT code and BoltzTraP2 26.3.1", "known_error": "In our tests on 28 metals, its plasma frequencies missed the measured ones by 13% in the median and were mostly too high, most of all in the magnets Fe and FeSn, at 1.7 and 2.6 times the measured."}, "notes": ["BoltzTraP2 interpolated the bands from 247 irreducible k-points. The sums over the Fermi surface are at 300 K, without spin–orbit coupling. The plasma frequency is Drude's, unscreened. All electrons are taken to have one mean free path λ, which isn't calculated. Correlations that make electrons heavier are left out."], "values": {"plasma_frequency_eV": 3.82, "rms_fermi_velocity_1e5_m_per_s": 3.7, "resistivity_times_mean_free_path_1e-16_ohm_m2": 13.9, "lowest_plasma_frequency_eV": 3.27, "highest_plasma_frequency_eV": 4.72, "resistivity_times_mean_free_path_along_best_axis_1e-16_ohm_m2": 8.77, "resistivity_times_mean_free_path_along_worst_axis_1e-16_ohm_m2": 19.7}, "structure": {"cell": {"a": 7.571, "c": 3.76}, "sites": [["Sc", "3f", 0.4086, 0, 0], ["Mg", "3g", 0.7421, 0, 0.5], ["Ag", "1a", 0, 0, 0], ["Ag", "2d", "1/3", "2/3", 0.5]], "relaxed_in": "r²SCAN", "starting_structure": "a calculated one from the Alexandria database"}, "ground_state": {"method": "r²SCAN", "program": "dft", "energy_above_hull_meV_per_atom": 6, "magnetic_order": "none"}, "notes_on_the_results": {"notes": ["The plasma frequency is 3.27 eV in the ab plane and 4.72 along c, with a root mean square of 3.82. On their own k-mesh, these sums have 0.84 states per eV and atom at the Fermi level.", "The resistivity times λ is 19.7 × 10⁻¹⁶ Ω m² in the ab plane and 8.77 along c, with a harmonic mean of 13.9."]}, "run_times": {"this_property": ["r²SCAN single point with band energies (9 atoms, 297 k-points, bands at 49 k-points): 19 s on 4 vCPUs (AMD EPYC).", "r²SCAN single point with band energies, 4 runs (9 atoms, 297 k-points): from 11 s (bands at 120 k-points) to 24 s (bands at 320 k-points) on 16 vCPUs (AMD EPYC), summing to 74 s.", "BoltzTraP2, band interpolation and Boltzmann transport, 3 runs (9 atoms, 6 bands): from 5 s (49 irreducible k-points) to 8 s (247 irreducible k-points) on 4 vCPUs (AMD EPYC), summing to 19 s.", "Together these used 22 vCPU-minutes."]}}